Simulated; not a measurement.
{"reaction": "W(NtBu)2(OEt)2 → W(NtBu)2(OEt) + OEt", "what": "Loss of OEt from bis(tert-butylimido)diethoxotungsten as a radical, in the gas", "ligands": {"NtBu": "tert-butylimido", "OEt": "ethoxo"}, "about": "Each species is calculated as one uncharged molecule in vacuum, in its lowest form found, whatever its form in a real solid, liquid or vapour. Molecules are chosen to fill series, and some have never been made.", "series": ["Loss of X from W(NtBu)2X2 as a radical, in the gas"], "method": {"program": "The DFT code, in Gaussian basis sets, with all electrons and scalar relativity (X2C).", "structures": "Shapes, conformers and spins were searched with the learned potential OrbMol-v2. The lowest few of each spin were then relaxed in PBE0-D3(BJ), which also gave the harmonic vibrations. That used x2c-TZVPPall on C and H, and the energies' basis on other atoms.", "energies": "Single points on those structures, each with a search for lower electronic states, in x2c-TZVPPall (quadruple zeta from K on) with added diffuse functions, and with no counterpoise correction. Open shells are unrestricted, and so is a singlet where that lowers it. Each species has the spin that is lowest in ωB97M-V, which is the main method. ωB97M(2) is a double hybrid. Its second-order term can fail badly for a partly filled d shell, above all in the first row.", "thermal_terms": "An ideal gas at 1 bar, of rigid rotors with PBE0-D3(BJ)'s unscaled harmonic vibrations. The entropy of modes under about 100 cm⁻¹ is damped by Grimme's formula. Only one conformer counts, so entropies and free energies of floppy molecules are rough. All the methods share these terms, and the spin–orbit shift.", "charges_and_bond_orders": "Intrinsic charges and spin populations come from the DFT code's own form of intrinsic atomic orbitals, and bond orders are Wiberg–Mayer indices in similar orbitals.", "spin_orbit_coupling": "Its shift is that of self-consistent two-component PBE0, in a triple-zeta basis with spin–orbit core potentials on heavy atoms. A light degenerate radical has its first-order lowering instead, and a free F, Cl or Br atom has its hydride's shift plus that lowering (an atom's from the DFT code's built-in PBE atom)."}, "check_against_measurements": "This reaction counts as unchecked, as the check had too few cases like it. On 30 measured transition metals' bond enthalpies (nearly all to F, Cl or methyl, and none of them to Zr or Hf), ωB97M-V is off by a mean of 18 kJ/mol (4.8%), and passes the marks that were set beforehand.", "check_of_the_search": "Of 139 random reactions that were searched again, with 2.5 times the effort and other random starts, 0 of 263 species and 2 of 32 saddles came out over 4 kJ/mol lower. The largest fall in a barrier was 41 kJ/mol (13%). The reaction enthalpies moved by a mean of 0.1 kJ/mol (0.04%). That leaves out 1 whose repeat hadn't ended.", "products_less_reactants": {"enthalpy_at_298_K_kJ_per_mol": {"ωB97M-V": 414.7, "PBE0-D3(BJ)": 410.3, "r²SCAN-D4": 412.5, "ωB97M(2)": 429.5}, "agreement": "The 4 values agree on its sign. They span 19 kJ/mol, or 5% of ωB97M-V's.", "its_parts_kJ_per_mol": {"ωB97M-V electronic energy": 430.2, "spin–orbit shift": -0.7, "PBE0-D3(BJ) zero-point energy": -17.6, "heating to 298 K": 2.8}, "PBE0-D3(BJ)_entropy_at_298_K_J_per_mol_K": 225, "ωB97M-V_Gibbs_energy_at_1_bar_kJ_per_mol": {"298 K": 348, "500 K": 300, "700 K": 252}, "D3(BJ)_dispersion's_part_of_PBE0's_value_kJ_per_mol": 22.9}, "the_broken_bond_in_PBE0-D3(BJ)": {"ligand": "OEt", "distances_Å": {"W–O": 1.887}, "bond_order": 0.84, "relaxed_force_constant_N_per_m": 399, "ligand's_intrinsic_charge_e": -0.37, "ligand's_Bader_charge_e": -0.58, "electronic_energy_to_part_the_unrelaxed_fragments_kJ_per_mol": 452, "their_relaxation_afterwards_kJ_per_mol": {"the rest": -19, "the ligand": -7}}, "ceilings_on_the_rate": {"method": "A rough ceiling, as no path was searched: the equilibrium constant, times the rate at which the two products would rejoin if every collision of hard spheres 5 Å across did so, and at most kT/h. A barrier to rejoining, a change of spin or the need to line up makes the real rate lower, perhaps by powers of ten. It's the forward rate alone, in the high-pressure limit, so a small molecule at a reactor's pressure can be far slower, and a surface far faster. The rates aren't checked against measurements, and an error of 10 kJ/mol changes one 8-fold at 300 °C. The methods share their entropies, whose error can be tenfold too, and isn't in the spread.", "200 °C": {"log10_of_the_rate_per_s": {"ωB97M-V": -24.0, "PBE0-D3(BJ)": -23.5, "r²SCAN-D4": -23.8, "ωB97M(2)": -25.7}, "spread_across_methods_in_powers_of_ten": 2.1, "in_ωB97M-V": {"set_by": "the products' parting", "ΔH_kJ_per_mol": 414, "log10_of_the_prefactor_of_exp(−ΔH/RT)_per_s": 21.7}}, "300 °C": {"log10_of_the_rate_per_s": {"ωB97M-V": -16.0, "PBE0-D3(BJ)": -15.6, "r²SCAN-D4": -15.8, "ωB97M(2)": -17.4}, "spread_across_methods_in_powers_of_ten": 1.7, "in_ωB97M-V": {"set_by": "the products' parting", "ΔH_kJ_per_mol": 413, "log10_of_the_prefactor_of_exp(−ΔH/RT)_per_s": 21.6}}, "400 °C": {"log10_of_the_rate_per_s": {"ωB97M-V": -10.4, "PBE0-D3(BJ)": -10.0, "r²SCAN-D4": -10.2, "ωB97M(2)": -11.5}, "spread_across_methods_in_powers_of_ten": 1.5, "in_ωB97M-V": {"set_by": "the products' parting", "ΔH_kJ_per_mol": 412, "log10_of_the_prefactor_of_exp(−ΔH/RT)_per_s": 21.6}}}, "species": [{"species": "W(NtBu)2(OEt)2", "name": "bis(tert-butylimido)diethoxotungsten", "formula": "C12H28N2O2W", "spin": "singlet", "starts_relaxed": {"by the learned potential": 52, "by DFT, until clearly higher": 2}, "in_PBE0-D3(BJ)": {"bonds_to_the_centre": [{"ligand": "NtBu", "count": 2, "distances_Å": {"W–N": 1.748}, "bond_order": 1.82, "relaxed_force_constant_N_per_m": 751, "ligand's_intrinsic_charge_e": -0.45}, {"ligand": "OEt", "count": 2, "distances_Å": {"W–O": 1.887}, "bond_order": 0.84, "relaxed_force_constant_N_per_m": 399, "ligand's_intrinsic_charge_e": -0.37}], "angles_degrees": {"N–W–N": [111], "N–W–O": [108, 109], "O–W–O": [112]}, "centre's_charge_e": {"intrinsic": 1.64, "Bader": 2.7}, "dipole_moment_D": 1.26, "highest_filled_level_eV": -6.37, "orbital_gap_eV": 6.1, "zero_point_energy_kJ_per_mol": 1034.9, "entropy_at_298_K_J_per_mol_K": 673, "strongest_harmonic_infrared_bands_[cm⁻¹,km/mol]": [[583, 193], [1140, 522], [1311, 480], [3047, 174], [3128, 242]], "atoms_Å": "W 0.000 0.000 0.000; C -1.287 -3.851 0.211; C -1.304 -2.631 1.131; C -2.738 -2.318 1.554; C -0.440 -2.898 2.362; N -0.773 -1.513 0.411; H -1.686 -4.729 0.726; H -0.267 -4.068 -0.109; H -1.891 -3.664 -0.677; H -3.176 -3.162 2.091; H -3.355 -2.108 0.678; H -2.760 -1.442 2.206; H -0.440 -2.029 3.022; H 0.590 -3.101 2.063; H -0.817 -3.758 2.919; C 1.352 0.806 3.579; C 0.251 1.481 2.765; C -1.114 1.197 3.390; C 0.492 2.989 2.711; N 0.276 0.969 1.428; H 1.368 1.191 4.601; H 1.192 -0.273 3.616; H 2.327 0.992 3.125; H -1.299 0.123 3.427; H -1.904 1.661 2.798; H -1.162 1.593 4.407; H 1.459 3.202 2.253; H -0.282 3.475 2.115; H 0.480 3.419 3.716; C 3.403 -1.298 0.598; C 3.003 -0.186 -0.344; O 1.677 -0.346 -0.791; H 3.288 -2.270 0.116; H 2.778 -1.280 1.493; H 4.445 -1.183 0.904; H 3.109 0.787 0.148; H 3.646 -0.186 -1.230; C -3.430 1.270 -0.488; C -2.491 0.749 -1.551; O -1.145 0.928 -1.178; H -3.298 0.712 0.441; H -4.468 1.162 -0.810; H -3.236 2.325 -0.289; H -2.681 -0.314 -1.741; H -2.640 1.289 -2.491"}}, {"species": "W(NtBu)2(OEt)", "name": "bis(tert-butylimido)(ethoxo)tungsten", "formula": "C10H23N2OW", "spin": "doublet", "⟨S²⟩_in_ωB97M-V": 0.759, "starts_relaxed": {"by the learned potential": 48, "by DFT, until clearly higher": 2}, "in_PBE0-D3(BJ)": {"bonds_to_the_centre": [{"ligand": "NtBu", "count": 2, "distances_Å": {"W–N": 1.748}, "bond_order": 1.88, "relaxed_force_constant_N_per_m": 753, "ligand's_intrinsic_charge_e": -0.44}, {"ligand": "OEt", "count": 1, "distances_Å": {"W–O": 1.885}, "bond_order": 0.84, "relaxed_force_constant_N_per_m": 385, "ligand's_intrinsic_charge_e": -0.39}], "angles_degrees": {"N–W–N": [115], "N–W–O": [119, 120]}, "centre's_charge_e": {"intrinsic": 1.27, "Bader": 2.16}, "centre's_intrinsic_spin_population": 1.13, "dipole_moment_D": 1.23, "highest_filled_level_eV": -6.09, "orbital_gap_eV": 3.86, "zero_point_energy_kJ_per_mol": 848.1, "entropy_at_298_K_J_per_mol_K": 619, "strongest_harmonic_infrared_bands_[cm⁻¹,km/mol]": [[1168, 458], [1308, 447], [1364, 94], [3047, 138], [3132, 248]], "atoms_Å": "W 0.000 0.000 0.000; C 3.065 2.051 -1.768; C 1.548 1.957 -1.921; C 1.190 1.505 -3.335; C 0.908 3.312 -1.627; N 1.048 0.999 -0.979; H 3.525 1.079 -1.953; H 3.326 2.364 -0.755; H 3.481 2.773 -2.474; H 0.108 1.431 -3.445; H 1.571 2.214 -4.073; H 1.623 0.524 -3.540; H 1.138 3.629 -0.609; H -0.176 3.248 -1.731; H 1.283 4.069 -2.319; C -3.934 0.638 0.225; C -2.994 0.371 -0.950; C -3.490 -0.833 -1.750; C -2.922 1.602 -1.851; N -1.693 0.058 -0.446; H -3.982 -0.236 0.877; H -3.574 1.484 0.813; H -4.942 0.867 -0.129; H -2.819 -1.034 -2.586; H -3.527 -1.720 -1.117; H -4.491 -0.641 -2.143; H -2.550 2.460 -1.289; H -3.908 1.850 -2.250; H -2.244 1.419 -2.686; C 2.583 0.636 2.365; C 1.379 -0.155 2.817; O 0.472 -0.412 1.778; H 3.261 0.805 3.204; H 2.281 1.605 1.964; H 3.127 0.104 1.582; H 1.688 -1.121 3.231; H 0.844 0.378 3.610"}}, {"species": "OEt", "name": "ethoxyl radical", "formula": "C2H5O", "smiles": "CC[O]", "spin": "doublet", "⟨S²⟩_in_ωB97M-V": 0.754}], "run_times": ["search over shapes, conformers and spins, with the learned potential OrbMol-v2, 3 runs (8 to 45 atoms): 22 to 857 s each on 4 vCPUs (AMD EPYC).", "PBE0-D3(BJ) relaxations and vibrations, in the DFT code (45 atoms): 1,491 s on 32 vCPUs (Intel Xeon).", "single points in four functionals, with PBE0's charges and bond orders, in the DFT code (45 atoms): 439 s on 32 vCPUs (Intel Xeon).", "PBE0-D3(BJ) relaxations and vibrations, in the DFT code (37 atoms): 1,579 s on 16 vCPUs (AMD EPYC).", "single points in four functionals, with PBE0's charges and bond orders, in the DFT code (37 atoms): 382 s on 16 vCPUs (AMD EPYC).", "PBE0-D3(BJ) relaxations and vibrations, in the DFT code (8 atoms): 45 s on 4 vCPUs (AMD EPYC).", "single points in four functionals, with PBE0's charges and bond orders, in the DFT code (8 atoms): 31 s on 4 vCPUs (AMD EPYC).", "PBE0 single points without and with spin–orbit coupling, in the DFT code, 2 runs (37 to 45 atoms): 50 to 167 s each on 16 vCPUs (AMD EPYC).", "PBE0 single points without and with spin–orbit coupling, in the DFT code (8 atoms): 19 s on 4 vCPUs (AMD EPYC).", "PBE0-D3(BJ) single points of the two unrelaxed fragments, in the DFT code (37 atoms): 49 s on 16 vCPUs (AMD EPYC)."]}